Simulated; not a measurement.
{"formula": "MnNi4", "space_group": "I4/m", "property": "orbital make-up of the electronic states", "method": {"name": "r²SCAN, with Löwdin's projections of the states", "program": "our DFT code", "known_error": "In our tests on 61 crystals, our DFT code and VASP agreed within 0.05 eV on a centre and 1 point on a share nine times in ten, but another choice of orbitals often changes a share by 10 to 60% of itself, and typically moves a centre by 0.1 eV, or by 0.3 for an early metal's d and 0.7 for a metal's p."}, "notes": ["Our DFT code projects the states on free atoms' orbitals, made orthogonal by Löwdin's method, and our own script averages over energy, so counts and shares are approximate.", "A shell's centre is the mean energy of the middle 80% of its filled states, over all its element's atoms, and its marks are the means around their 10% and 90% points. Its count includes its share of the bonds, so a formally empty shell has one too.", "Energies are from the Fermi level, and states are counted down to −12 eV. A shell may have gaps between its marks, so its centre is a mean and needn't be a level. Weight in a distant band can pull a mark far out, and the centre too.", "Densities of states are of both spins, and are converged to about 5%, except beside narrow peaks and in dips. Those at the Fermi level are averaged over about 0.1 eV, so beside a steep edge they take in its tail.", "The rest of the states lies in shells that aren't named, such as most elements' outer s, or in no orbital, as between the atoms. Most metals' empty p shells aren't projected on, so their neighbours' counts and shares take in part of that weight.", "The remaining notes are on the crystal's structure and ground state.", "r²SCAN can give a metal moments that are too large, or that the real one lacks, and can choose the wrong order."], "values": {"filled_shells": {"Mn 3d": {"electrons_per_atom": 5.7, "centre_eV": -2.67, "lower_mark_eV": -4.7, "upper_mark_eV": -0.9}, "Ni 3d": {"electrons_per_atom": 8.8, "centre_eV": -2.28, "lower_mark_eV": -4.2, "upper_mark_eV": -0.8}}, "states_at_the_fermi_level_per_eV_per_atom": 0.73, "mean_states_per_eV_per_atom_in_ranges_from_the_fermi_level": {"−1.5 to 0 eV": 1.71, "−0.3 to 0 eV": 0.7, "0 to 0.3 eV": 0.98, "0 to 1.5 eV": 0.6}, "shares_at_the_fermi_level_percent": {"Ni 3d": 82, "Mn 3d": 7, "the rest": 12}, "states_at_the_fermi_level_per_eV_per_atom_of_its_element": {"Mn 3d": 0.25, "Ni 3d": 0.75}}, "structure": {"cell": {"a": 5.593, "c": 3.552}, "sites": [["Mn", "2a", 0, 0, 0], ["Ni", "8h", 0.195, 0.4027, 0]], "relaxed_in": "r²SCAN", "starting_structure": "a calculated one from the Alexandria database"}, "ground_state": {"method": "r²SCAN", "program": "our DFT code", "energy_above_hull_meV_per_atom": 54, "magnetic_order": "ferromagnetic"}, "notes_on_the_results": {"notes": ["Within 1.5 eV of the Fermi level the density of states, per eV and atom and averaged over about 0.1 eV, is highest (2.78) at −1.30 eV. Within 1.5 eV of the Fermi level it is lowest (0.26) at the upper end of that range."]}, "run_times": {"this_property": ["Our DFT code, r²SCAN single point with density of states (5 atoms, 12×12×12 k-mesh, 22×22×22 k-mesh for the density of states, spin-polarised): 51 s on 16 vCPUs (AMD EPYC)."]}}